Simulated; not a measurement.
{"formula": "FeNi2Ir", "space_group": "P4/mmm", "property": "plasma frequency and Fermi velocity", "method": {"name": "r²SCAN", "program": "The DFT code and BoltzTraP2 26.3.1", "known_error": "In our tests on 28 metals, its plasma frequencies missed the measured ones by 13% in the median and were mostly too high, most of all in the magnets Fe and FeSn, at 1.7 and 2.6 times the measured."}, "notes": ["BoltzTraP2 interpolated the bands from 364 irreducible k-points. The sums over the Fermi surface are at 300 K, without spin–orbit coupling. The plasma frequency is Drude's, unscreened. All electrons are taken to have one mean free path λ, which isn't calculated. Correlations that make electrons heavier are left out.", "These are the figures of the magnetic order that is given, and can change much with that order.", "The remaining notes are on the crystal's structure and ground state.", "r²SCAN puts the magnetic metals Cr, Fe and Co too low in energy beside many of their compounds, so one that has been made can seem unstable, most of all where that element is among its competing phases.", "r²SCAN can give a metal moments that are too large, or that the real one lacks, and can choose the wrong order."], "values": {"plasma_frequency_eV": 5.55, "rms_fermi_velocity_1e5_m_per_s": 5.23, "resistivity_times_mean_free_path_1e-16_ohm_m2": 9.35, "lowest_plasma_frequency_eV": 5.39, "highest_plasma_frequency_eV": 5.86, "resistivity_times_mean_free_path_along_best_axis_1e-16_ohm_m2": 7.89, "resistivity_times_mean_free_path_along_worst_axis_1e-16_ohm_m2": 10.3, "spin_polarisation_of_current_percent": 44}, "structure": {"cell": {"a": 3.606, "c": 3.689}, "sites": [["Fe", "1a", 0, 0, 0], ["Ni", "2e", 0, 0.5, 0.5], ["Ir", "1c", 0.5, 0.5, 0]], "relaxed_in": "r²SCAN", "starting_structure": "a calculated one from the Alexandria database"}, "ground_state": {"method": "r²SCAN", "program": "dft", "energy_above_hull_meV_per_atom": 9, "magnetic_order": "ferromagnetic"}, "notes_on_the_results": {"notes": ["The plasma frequency is 5.39 eV in the ab plane and 5.86 along c, with a root mean square of 5.55.", "The resistivity times λ is 10.3 × 10⁻¹⁶ Ω m² in the ab plane and 7.89 along c, with a harmonic mean of 9.35.", "The mean plasma frequency is 4.71 eV for the majority spin and 2.93 eV for the minority spin, which add in squares. In these sums the two spins have 0.28 and 0.24 states per eV and atom, with root-mean-square velocities of 6.07 and 4.06 × 10⁵ m/s. With one relaxation time, the current's spin polarisation is 44%, in favour of the majority spin."]}, "run_times": {"this_property": ["r²SCAN single point with band energies (4 atoms, 4,212 k-points, bands at 150 k-points, spin-polarised): 29 s on 4 vCPUs (AMD EPYC).", "r²SCAN single point with band energies, 2 runs (4 atoms, 4,212 k-points, spin-polarised): 11 s (bands at 364 k-points) and 13 s (bands at 320 k-points) on 16 vCPUs (AMD EPYC).", "BoltzTraP2, band interpolation and Boltzmann transport, 2 runs (4 atoms, 14 bands): 29 s (150 irreducible k-points) and 34 s (364 irreducible k-points) on 4 vCPUs (AMD EPYC).", "Together these used 13 vCPU-minutes."]}}